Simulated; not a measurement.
{"formula": "TiCr2", "space_group": "P6_3/mmc", "property": "relaxed structure and ground state", "method": {"name": "PBE+D3", "program": "dft", "in_general": "The crystal is relaxed with density functional theory in a plane-wave PAW code, using PBE+D3, with spin. That is PBE, a GGA functional, with the D3(BJ) correction for dispersion forces. DFT starts from a learned potential's guess (PET-MAD or PET-OMat) where that lies near the starting structure, and from the starting structure too where the guess goes far. A few collinear magnetic orders are tried wherever a moment survives, and the relaxation keeps the starting symmetry unless such an order lowers it. All this is at 0 K, for perfectly ordered crystals, without zero-point energy, spin–orbit coupling or a Hubbard U."}, "values": {"volume_Å3_per_atom": 13.02, "density_g_per_cm3": 6.45, "formation_energy_eV_per_atom": -0.09, "band_gap_eV": 0.0, "magnetic_order": "none"}, "structure": {"cell": {"a": 4.83, "c": 7.736}, "sites": [["Ti", "4f", "1/3", "2/3", 0.0605], ["Cr", "2a", 0, 0, 0], ["Cr", "6h", 0.8299, 0.6598, 0.25]], "relaxed_in": "PBE+D3", "starting_structure": "a measured one from the Crystallography Open Database", "before_relaxation": {"space_group": "P6_3/mmc", "cell": {"a": 4.932, "c": 8.005}, "sites": [["Ti", "4f", "1/3", "2/3", 0.0625], ["Cr", "2a", 0, 0, 0], ["Cr", "6h", 0.833, 0.666, 0.25]]}}, "measured": ["Measured at an unlisted temperature: a = 4.932 Å and c = 8.005 Å (Dopovidi Akademii Nauk Ukrains'koi RSR, Seriya A: Fiziko-Tekhnichni ta Matematichni Nauki, page 837, 1970; COD 1525361). The relaxed volume is 7.3% smaller. In the measured cell, the relaxed fractional coordinates put every atom within 0.03 Å of its measured place."], "notes_on_the_results": {"notes": ["Relaxed TiCr₂: space group P6_3/mmc, 12 atoms in the primitive cell, 13.02 Å³ per atom, 6.45 g/cm³", "Neighbours: Ti has 12 Cr (3 at 2.76, 6 at 2.82 and 3 at 2.83 Å) and 4 Ti (1 at 2.93 and 3 at 2.94 Å). Cr1 has 6 Cr at 2.40 Å and 6 Ti at 2.83 Å [icosahedron]. Cr2 has 6 Cr (2 at 2.37, 2 at 2.40 and 2 at 2.46 Å) and 6 Ti (2 at 2.76 and 4 at 2.82 Å) [icosahedron].", "Formation energy: −0.090 eV per atom, from ω-Ti (space group P6/mmm; PBE+D3 puts this form 15 meV per atom lower than hcp Ti) and antiferromagnetic bcc Cr (space group Im-3m).", "Magnetism: no moments. No lower state came from starting with parallel or opposed spins.", "Band gap (PBE+D3): none, so it is a metal. The density of states at the Fermi level, averaged over about 0.1 eV, is 0.57 per eV per atom."]}, "run_times": {"this_calculation": ["PBE+D3 single point, 12 runs (12 atoms): from 6 s (75 k-points, spin-polarised) to 22 s (320 k-points, spin-polarised, light settings) on 4 vCPUs (AMD EPYC), summing to 2.6 min.", "PBE+D3 single point, 7 runs (spin-polarised, light settings): from 12 s (12 atoms, 245 k-points) to 46 s (24 atoms, 160 k-points) on 16 vCPUs, summing to 2.8 min.", "PBE+D3 relaxation (12 atoms, 320 k-points, 6 steps): 17 s on 4 vCPUs (AMD EPYC).", "PBE+D3 relaxation (12 atoms, 700 k-points, 4 steps): 10 s on 16 vCPUs (AMD EPYC).", "PBE+D3 single point with band energies (12 atoms, 320 k-points, bands at 138 k-points): 21 s on 4 vCPUs (AMD EPYC).", "s-dftd3, D3 dispersion energies at several volumes (12 atoms): 2 s on 4 vCPUs (AMD EPYC).", "Together these used 60 vCPU-minutes."]}}